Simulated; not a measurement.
{"formula": "ScSbO4", "space_group": "Cmmm", "property": "relaxed structure and formation energy", "method": {"name": "r²SCAN", "program": "dft", "known_error": "On oxides and halides in our tests, it missed measured formation enthalpies by 0.07 eV per atom and volumes by 1% on average. Its competing phases and elements may have used any of our builds. Put on one zero, their energies agreed within 0.13 meV per atom in nine of ten, but about one magnetic run in fifty ended in another state."}, "notes": ["A learned potential took the relaxation's first steps, and DFT finished it. No distortion of lower symmetry was looked for, except any that an order of spins or orbitals brings, so the crystal may be unstable against one.", "The values with spin–orbit coupling rest on a further run, with no atom moved. All the others leave it out.", "The hull is built from a list of measured and predicted phases of these elements, in the same method. Most of those were relaxed by a learned potential and then loosely by DFT, which in a few left the potential's cell as it was.", "In our tests the cohesive energies of 22 transition metals missed by 0.4 eV per atom on average, and a compound carries its elements' errors in proportion.", "A label such as O1 counts that element's sites, in the structure's order.", "The formation energy is relative to hcp Sc (ferromagnetic in r²SCAN, unlike the real metal; the moments lower that metal by about 40 meV per Sc atom), rhombohedral Sb and O₂ molecules.", "The gap in r²SCAN is typically 20 to 30% too narrow, by our tests."], "values": {"formation_energy_eV_per_atom": -2.554, "energy_above_hull_meV_per_atom": 0, "cohesive_energy_eV_per_atom": 5.54, "band_gap_eV": 2.35, "gap_is_direct": true, "least_direct_gap_eV": 2.35, "density_g_per_cm3": 5.38, "volume_Å3_per_atom": 11.86, "magnetic_order": "none", "formation_energy_with_spin_orbit_eV_per_atom": -2.547, "band_gap_with_spin_orbit_eV": 2.35, "least_direct_gap_with_spin_orbit_eV": 2.35, "dimensions_of_bonding": 3, "is_polar": false, "nearest_neighbours_Å": {"Sb–O": 1.95, "Sc–O": 2.07}, "neighbours": {"Sc": "6 O (4 at 2.07 and 2 at 2.15 Å) [ScO₆ octahedron, angles 82 to 98°]", "Sb": "6 O (2 at 1.95 and 4 at 2.03 Å) [SbO₆ octahedron, angles 79 to 101°]", "O1": "1 Sb at 1.95 Å and 2 Sc at 2.07 Å", "O2": "2 Sb at 2.03 Å and 1 Sc at 2.15 Å"}, "shortest_distances_of_other_pairs_Å": {"Sc–Sc": 3.14, "Sb–Sb": 3.14, "Sc–Sb": 3.65}, "lowest_mixture_of_other_formulas": [{"formula": "Sc11Sb3O24", "space_group": "P1", "share_of_atoms": 0.576, "formation_energy_eV_per_atom": -3.249, "structure_is_by_analogy": true}, {"formula": "Sb2O5", "space_group": "C2/c", "share_of_atoms": 0.424, "formation_energy_eV_per_atom": -1.415}], "energy_above_that_mixture_meV_per_atom": -83}, "structure": {"cell": {"a": 6.598, "b": 6.88, "c": 3.136}, "sites": [["Sc", "2a", 0, 0, 0], ["Sb", "2c", 0.5, 0, 0.5], ["O", "4h", 0.205, 0, 0.5], ["O", "4i", 0, 0.3129, 0]], "relaxed_in": "r²SCAN", "before_relaxation": {"source": "a calculated one, made by putting other elements into a structure from the Materials Project or the Crystallography Open Database and relaxing it with the learned potential PET-OMat", "space_group": "Cmmm", "cell": {"a": 6.657, "b": 6.971, "c": 3.17}, "sites": [["Sc", "2a", 0, 0, 0], ["Sb", "2c", 0.5, 0, 0.5], ["O", "4h", 0.2032, 0, 0.5], ["O", "4i", 0, 0.3127, 0]]}}, "notes_on_the_results": {"notes": ["Through its 6 O, Sc shares edges with 2 Sc, and corners with 8 Sb. Through its 6 O, Sb shares edges with 2 Sb, and corners with 8 Sc.", "Another structure of this formula, one from OQMD in space group P2_1/c, lies 2 meV per atom below the crystal, which counts as a tie, and has nearly the same volume.", "No moments survive from a start with parallel spins.", "The band gap is direct, at Γ."]}, "run_times": {"relaxation_and_ground_state": ["r²SCAN single point, 3 runs (6 atoms): from 4 s (72 k-points) to 8 s (512 k-points) on 4 vCPUs (AMD EPYC), summing to 19 s.", "r²SCAN relaxation (6 atoms, 128 k-points, 6 steps): 7 s on 4 vCPUs (AMD EPYC).", "r²SCAN single point with band energies, 2 runs (6 atoms, 128 k-points): 5 s (bands at 4 k-points) and 7 s (bands at 144 k-points) on 4 vCPUs (AMD EPYC).", "r²SCAN+SOC single point with band energies (6 atoms, 72 k-points, bands at 10 k-points): 9 s on 4 vCPUs (AMD EPYC).", "Together these used 3.1 vCPU-minutes."]}}